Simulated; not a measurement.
{"formula": "ScRhZn", "space_group": "P-62m", "property": "plasma frequency and Fermi velocity", "method": {"name": "r²SCAN", "program": "The DFT code and BoltzTraP2 26.3.1", "known_error": "In our tests on 28 metals, its plasma frequencies missed the measured ones by 13% in the median and were mostly too high, most of all in the magnets Fe and FeSn, at 1.7 and 2.6 times the measured."}, "notes": ["BoltzTraP2 interpolated the bands from 315 irreducible k-points. The sums over the Fermi surface are at 300 K, without spin–orbit coupling. The plasma frequency is Drude's, unscreened. All electrons are taken to have one mean free path λ, which isn't calculated. Correlations that make electrons heavier are left out."], "caution": "The crystal's structure or ground state is in some doubt; see the notes after the results.", "structure": {"cell": {"a": 7.29, "c": 3.18}, "sites": [["Sc", "3f", 0.3843, 0, 0], ["Rh", "1a", 0, 0, 0], ["Rh", "2d", "1/3", "2/3", 0.5], ["Zn", "3g", 0.7186, 0, 0.5]], "relaxed_in": "r²SCAN", "starting_structure": "a calculated one from the Alexandria database"}, "values": {"plasma_frequency_eV": 2.99, "rms_fermi_velocity_1e5_m_per_s": 2.78, "resistivity_times_mean_free_path_1e-16_ohm_m2": 17.0, "lowest_plasma_frequency_eV": 2.86, "highest_plasma_frequency_eV": 3.22, "resistivity_times_mean_free_path_along_best_axis_1e-16_ohm_m2": 15.0, "resistivity_times_mean_free_path_along_worst_axis_1e-16_ohm_m2": 18.3}, "ground_state": {"method": "r²SCAN", "program": "dft", "energy_above_hull_meV_per_atom": 87, "magnetic_order": "none"}, "notes_on_the_results": {"notes": ["The plasma frequency is 2.86 eV in the ab plane and 3.22 along c, with a root mean square of 2.99. On their own k-mesh, these sums have 0.72 states per eV and atom at the Fermi level.", "The resistivity times λ is 18.3 × 10⁻¹⁶ Ω m² in the ab plane and 15.0 along c, with a harmonic mean of 17.0.", "The remaining notes are on the crystal's structure and ground state.", "Another structure of this formula, one built by analogy with a form of LuRhZn, in space group Pnma, lies 15 meV per atom below the crystal."]}, "run_times": {"this_property": ["r²SCAN single point with band energies, 2 runs (9 atoms, 432 k-points): 35 s (bands at 64 k-points) and 46 s (bands at 132 k-points) on 4 vCPUs (Intel Xeon).", "r²SCAN single point with band energies, 3 runs (9 atoms, 432 k-points): from 8 s (bands at 315 k-points) to 34 s (bands at 320 k-points) on 16 vCPUs, summing to 72 s.", "BoltzTraP2, band interpolation and Boltzmann transport, 3 runs (9 atoms): from 6 s (4 bands, 64 irreducible k-points) to 7 s (5 bands, 315 irreducible k-points) on 4 vCPUs (AMD EPYC), summing to 19 s.", "Together these used 26 vCPU-minutes."]}}